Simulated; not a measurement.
{"formula": "CaY2Sn2", "space_group": "P4/mbm", "property": "Mössbauer parameters", "of": {"nucleus": "119Sn"}, "method": {"name": "r²SCAN", "program": "dft", "known_error": "In our tests its isomer shifts missed 27 measured ones by 0.12 mm/s on average, and its splittings were typically a quarter off, and too large for tin(II)."}, "notes": ["The parameters are for atoms at rest. Velocities are for the γ ray of 23.87 keV. The splitting has the sign of eQVzz, for the excited level's tabulated quadrupole moment Q of −132 mb (Stone, IAEA, INDC(NDS)-0833, 2021).", "The isomer shift is against CaSnO₃ or SnO₂, from the density at the nucleus by a straight line that is fitted to the measured shifts of 27 sites. How well it ranks similar crystals hasn't been tested.", "Spin–orbit coupling is left out, which can move the gradients at and beside Sn. In our tests it moved some heavy elements' by next to nothing, and Bi's in Bi₂Se₃ by over half."], "values": {"sites": {"Sn": {"isomer_shift_mm_per_s": 1.81, "quadrupole_splitting_mm_per_s": -1.45, "Vzz_1e21_V_per_m2": 17.5, "asymmetry": 0.0, "Vzz_axis": "at right angles to c (towards a neighbouring Sn)"}}}, "structure": {"cell": {"a": 8.029, "c": 4.497}, "sites": [["Y", "4g", 0.1747, 0.6747, 0], ["Ca", "2b", 0, 0, 0.5], ["Sn", "4h", 0.3738, 0.8738, 0.5]], "relaxed_in": "r²SCAN", "starting_structure": "a guess, made by putting other elements into a structure that a learned potential had relaxed, and scaling its cell"}, "ground_state": {"method": "r²SCAN", "program": "dft", "energy_above_hull_meV_per_atom": 87, "magnetic_order": "none"}, "notes_on_the_results": {"notes": ["By Löwdin's projections, Sn's valence shell holds 1.35 s and 3.28 p electrons, of which the p orbital along the axis of Vzz holds 0.90 electrons, and the two across it 1.19 each on average. These counts move charge from anions to cations, so they compare only between sites with like neighbours, and to about 0.03 electron. In our tests such counts followed large changes of a gradient, but not always those of about 10%. In a few test crystals an s electron was worth about +3.6 mm/s of shift, and a p electron −0.4."]}, "run_times": {"this_property": ["r²SCAN single point with electric field gradients, 2 runs (10 atoms): 9 s (648 k-points) and 17 s (1,300 k-points) on 16 vCPUs (AMD EPYC).", "r²SCAN single point (10 atoms, 300 k-points): 25 s on 4 vCPUs (AMD EPYC).", "Together these used 8.6 vCPU-minutes."]}}